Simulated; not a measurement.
{"material": "amorphous SiO₂/largely crystalline HfO₂ with an oxide layer of 50% Gd and 50% La", "family": "dipole layers between amorphous silica and largely crystalline hafnia", "design": {"dopant": "La", "codopant": "Gd", "share": 50}, "added_cations_1e14_per_cm2": {"Gd": 3.63, "La": 3.63}, "method": "Learned potentials made this structure. NEP89 quenched the two films, and PET-MAD relaxed them, and then, with every mass set to 25 u, melted the middle of the stack at 5000 K, held it at 3200 K for 4.5 ps, cooled it to 1400 K in 9 ps and then to 100 K, and relaxed it. r²SCAN in VASP at 420 eV (PAW, Γ point, dipole correction) then relaxed it for up to 12 steps, towards 0.12 eV/Å. Atoms tagged 0 stayed where the potentials put them, and those tagged 2 moved as one body. A threshold shift is the vacuum step of a blank, which is the same stack with a layer of HfO₂, less this stack's. The learned potential is poor for open 4f shells, so it melted Y in place of Gd, and only the DFT relaxation tells the two apart. There Gd is trivalent, with its 4f electrons held in the core, so their levels are left out of the gap. Our DFT code has no PAW file of Eu, Gd or Yb with 4f in the core, so VASP calculated these cells. The undoped ones are our DFT code's.", "check_against_measurements": "This method missed its check: for six elements, differences between mean shifts were 0.32 V off, where 0.25 was allowed and predicting no change gives 0.44. That supports a large change's direction, and not its size. The other quantities are unchecked. Measured with Gd alone, in other stacks: about −0.35 V from a cap of unknown dose, though +0.11 V without the gate's silicon overlayer (Caraveo-Frescas et al., Applied Physics Letters, 2012).", "limits": "There is no silicon channel, gate metal or fixed charge, and the layer was put at the interface by hand. The potentials have no explicit long-range electrostatics. PET-MAD's energies favour large dipoles more than r²SCAN's do, so it probably exaggerates differences between layers. The slab's free faces can set its gap. The melt's height is fixed by an assumed volume for each oxide, which the added thickness mostly repeats.", "note": "This is one small glass. Its step scatters from glass to glass by 0.6 to 1.2 V, depending on the layer, so only the mean of many is a prediction. A state's shares are of its weight inside VASP's PAW spheres, and another division would give other shares.", "zero_of_the_shifts": "The blank only adds HfO₂ to HfO₂, which should shift nothing, yet its vacuum step lies 0.26 ± 0.05 V from that of the stack with no layer, for an unknown cause. So the zero of these shifts is unsure by about that much, and those from the blank were mostly more negative than the measured ones.", "threshold_shift_of_all_cells_V": {"mean": -0.617, "standard_error": 0.077, "cells": 128, "mean_from_the_stack_with_no_layer": -0.352}, "r2SCAN": {"vacuum_step_hafnia_less_silica_eV": -2.056, "slab_gap_eV": 3.53, "highest_filled_state_shares": {"O": 0.87, "Si": 0.0, "Hf": 0.02, "Gd": 0.03, "La": 0.08}, "lowest_empty_state_shares": {"O": 0.15, "Si": 0.0, "Hf": 0.85, "Gd": 0.0, "La": 0.0}, "threshold_shift_V": 0.717, "largest_force_left_eV_per_angstrom": 0.162, "dopants": {"Gd": {"effective_coordination_number": 5.4, "oxygen_bond_angstrom": 2.297, "share_of_its_oxygens_on_Si": 0.55, "share_of_its_oxygens_on_Hf": 0.5}, "La": {"effective_coordination_number": 4.06, "oxygen_bond_angstrom": 2.35, "share_of_its_oxygens_on_Si": 0.62, "share_of_its_oxygens_on_Hf": 0.25}}, "Si_O_Si_bridges": 40, "oxygens_on_one_Si": 16, "O_O_bonds": 0}, "structure_from_the_learned_potentials": {"cell_angstrom": [10.5, 10.5, 30.0], "elements": "O Si O O O O Si O O O Si O O O Si O O Si O Si O Si O O O Si O Si Si O Si Si O O O O Si O O O O O Si O O O O O Si Si Si Si O O O O O O O O Si O O Si Si Si O O Si O Si O Hf O O O Hf Hf Hf O O O Hf Hf O O O Hf Hf O O Hf O O O O Hf O O Hf Hf Hf O O O O O O Hf O Hf O O O O O Hf O Hf Hf O Hf O Hf O O O O O O Hf O Hf O O O O O Hf Hf O O O O O Gd O O O O La La O Gd La O Gd O La O O O Gd O", "tags": "10101111011001011011101010001011110111000010000100101010010000010110110022222221112212211212111112211222112221112121212121212121221122121211121111111111111111111111", "positions_angstrom": [[7.596, 3.402, 13.251], [9.276, 6.598, 9.031], [5.482, 1.775, 13.297], [2.996, 5.014, 5.314], [2.017, 10.235, 11.173], [7.934, 8.537, 11.752], [0.67, 4.549, 16.149], [10.168, 9.777, 11.926], [1.563, 6.036, 7.045], [8.72, 6.309, 10.517], [0.748, 0.498, 11.899], [9.256, 2.443, 7.599], [2.486, 1.594, 9.038], [4.959, 7.991, 15.179], [8.118, 1.306, 7.488], [8.089, 0.704, 11.376], [3.857, 6.482, 12.035], [5.619, 5.34, 8.585], [4.027, 1.196, 11.18], [3.038, 0.471, 10.111], [5.344, 5.31, 10.137], [3.418, 9.474, 7.568], [7.905, 4.414, 16.124], [8.483, 7.932, 8.513], [4.755, 0.696, 19.146], [4.455, 5.193, 6.017], [5.246, 6.572, 5.655], [1.819, 4.564, 6.382], [6.113, 8.189, 16.303], [4.248, 5.209, 7.675], [4.592, 0.574, 12.587], [0.068, 3.174, 10.404], [0.487, 3.015, 16.721], [8.929, 3.015, 10.265], [0.328, 7.123, 8.978], [8.356, 10.249, 13.808], [8.579, 9.925, 12.218], [0.559, 4.269, 11.465], [0.644, 3.569, 8.886], [4.739, 2.2, 7.731], [10.146, 8.079, 6.603], [4.772, 8.794, 6.992], [8.073, 6.934, 11.886], [6.522, 4.073, 8.066], [7.016, 1.912, 6.454], [3.622, 9.763, 9.171], [6.17, 6.789, 8.113], [6.443, 2.653, 10.977], [5.922, 2.996, 6.975], [5.887, 7.631, 6.74], [7.732, 1.917, 10.357], [8.675, 8.676, 7.087], [0.783, 1.131, 13.375], [8.685, 10.321, 7.136], [0.465, 1.665, 10.823], [0.257, 4.085, 6.278], [2.465, 3.141, 6.903], [9.101, 6.535, 13.071], [2.119, 8.528, 7.421], [7.323, 1.287, 8.902], [10.026, 3.853, 7.732], [3.101, 0.407, 6.835], [5.366, 3.873, 5.715], [5.179, 5.638, 11.708], [0.922, 7.451, 7.484], [6.229, 3.058, 12.538], [5.129, 4.254, 12.547], [9.201, 5.213, 8.132], [8.701, 9.706, 15.345], [10.499, 4.696, 14.666], [3.167, 1.871, 7.583], [7.318, 8.254, 6.249], [9.72, 2.432, 23.156], [8.366, 9.436, 24.617], [3.115, 5.932, 24.627], [8.365, 5.932, 24.618], [9.733, 5.931, 23.15], [7.064, 4.18, 24.256], [9.733, 9.433, 23.148], [7.121, 9.452, 15.978], [1.963, 0.991, 18.533], [9.85, 0.838, 18.923], [1.818, 7.682, 24.257], [7.07, 7.683, 24.248], [6.893, 4.449, 19.235], [8.307, 0.696, 22.666], [5.916, 2.434, 24.685], [0.56, 2.475, 18.905], [0.304, 5.949, 19.043], [3.057, 4.174, 22.675], [9.751, 7.699, 18.956], [1.811, 0.684, 24.264], [1.456, 5.9, 20.779], [1.866, 9.465, 20.313], [4.287, 9.215, 20.915], [4.608, 5.506, 16.783], [5.639, 9.178, 19.436], [0.663, 2.432, 24.686], [5.586, 4.18, 22.872], [2.844, 4.285, 20.59], [8.381, 4.04, 20.522], [4.481, 5.932, 23.154], [0.337, 4.18, 22.873], [5.925, 5.937, 24.676], [9.732, 0.279, 15.982], [7.232, 2.211, 20.431], [3.069, 7.684, 22.672], [5.585, 0.686, 22.872], [4.469, 2.434, 23.163], [1.786, 2.454, 20.568], [2.96, 0.721, 20.344], [7.001, 6.869, 16.601], [5.926, 9.431, 24.678], [9.211, 5.952, 20.882], [5.596, 7.684, 22.86], [2.238, 7.408, 14.224], [7.064, 0.685, 24.255], [4.288, 2.436, 21.05], [4.48, 9.434, 23.156], [3.464, 3.908, 17.213], [3.107, 2.435, 24.645], [2.703, 7.549, 20.609], [8.308, 4.173, 22.668], [5.554, 2.58, 19.423], [0.674, 5.936, 24.68], [1.975, 9.238, 16.644], [3.114, 9.435, 24.628], [9.67, 2.485, 21.028], [0.337, 0.687, 22.873], [3.056, 0.696, 22.677], [6.487, 4.916, 17.309], [2.015, 7.256, 18.653], [1.812, 4.179, 24.263], [8.357, 2.434, 24.636], [5.529, 3.027, 17.377], [0.348, 7.683, 22.863], [9.381, 8.274, 15.416], [8.32, 7.684, 22.663], [8.673, 0.715, 20.53], [8.414, 7.836, 20.473], [7.419, 9.902, 19.696], [0.673, 9.43, 24.679], [4.028, 6.025, 21.004], [3.325, 2.278, 16.108], [6.59, 7.483, 19.881], [4.03, 8.3, 13.22], [9.746, 4.142, 19.073], [5.17, 8.662, 17.568], [10.452, 5.762, 16.991], [2.215, 5.031, 16.021], [5.37, 1.032, 15.808], [8.98, 2.48, 14.768], [7.294, 1.659, 15.767], [8.847, 6.242, 15.293], [1.694, 0.693, 15.435], [1.806, 4.287, 18.653], [0.725, 9.451, 18.382], [4.191, 4.05, 19.153], [1.023, 5.989, 12.797], [5.362, 9.713, 12.288], [3.576, 0.131, 13.824], [9.537, 9.445, 21.091], [2.941, 7.293, 16.293], [6.549, 6.429, 12.172]]}, "structure_after_r2SCAN": {"cell_angstrom": [10.5, 10.5, 30.0], "elements": "O Si O O O O Si O O O Si O O O Si O O Si O Si O Si O O O Si O Si Si O Si Si O O O O Si O O O O O Si O O O O O Si Si Si Si O O O O O O O O Si O O Si Si Si O O Si O Si O Hf O O O Hf Hf Hf O O O Hf Hf O O O Hf Hf O O Hf O O O O Hf O O Hf Hf Hf O O O O O O Hf O Hf O O O O O Hf O Hf Hf O Hf O Hf O O O O O O Hf O Hf O O O O O Hf Hf O O O O O Gd O O O O La La O Gd La O Gd O La O O O Gd O", "tags": "10101111011001011011101010001011110111000010000100101010010000010110110022222221112212211212111112211222112221112121212121212121221122121211121111111111111111111111", "positions_angstrom": [[7.668, 3.447, 13.224], [9.276, 6.598, 9.031], [5.564, 1.793, 13.284], [2.996, 5.014, 5.314], [2.059, 10.243, 11.172], [7.93, 8.549, 11.697], [0.806, 4.533, 15.958], [10.186, 9.757, 11.811], [1.563, 6.036, 7.045], [8.632, 6.279, 10.467], [0.756, 0.483, 11.84], [9.256, 2.443, 7.599], [2.486, 1.594, 9.038], [5.154, 7.964, 15.016], [8.118, 1.306, 7.488], [8.105, 0.733, 11.398], [3.807, 6.417, 11.916], [5.619, 5.34, 8.585], [4.047, 1.239, 11.164], [3.064, 0.487, 10.104], [5.366, 5.254, 10.135], [3.418, 9.474, 7.568], [8.029, 4.353, 16.022], [8.483, 7.932, 8.513], [4.874, 0.716, 18.902], [4.455, 5.193, 6.017], [5.246, 6.572, 5.655], [1.819, 4.564, 6.382], [6.253, 8.151, 16.19], [4.248, 5.209, 7.675], [4.682, 0.612, 12.535], [0.075, 3.163, 10.387], [0.606, 3.003, 16.535], [8.939, 3.019, 10.27], [0.328, 7.123, 8.978], [8.484, 10.199, 13.779], [8.611, 9.916, 12.169], [0.593, 4.252, 11.435], [0.644, 3.569, 8.886], [4.739, 2.2, 7.731], [10.146, 8.079, 6.603], [4.772, 8.794, 6.992], [8.045, 6.946, 11.833], [6.522, 4.073, 8.066], [7.016, 1.912, 6.454], [3.622, 9.763, 9.171], [6.17, 6.789, 8.113], [6.461, 2.676, 10.974], [5.922, 2.996, 6.975], [5.887, 7.631, 6.74], [7.74, 1.925, 10.351], [8.675, 8.676, 7.087], [0.771, 1.118, 13.317], [8.685, 10.321, 7.136], [0.476, 1.652, 10.775], [0.257, 4.085, 6.278], [2.465, 3.141, 6.903], [9.12, 6.545, 12.963], [2.119, 8.528, 7.421], [7.323, 1.287, 8.902], [10.026, 3.853, 7.732], [3.101, 0.407, 6.835], [5.366, 3.873, 5.715], [5.171, 5.605, 11.685], [0.922, 7.451, 7.484], [6.292, 3.084, 12.538], [5.175, 4.268, 12.588], [9.201, 5.213, 8.132], [8.858, 9.651, 15.308], [10.616, 4.655, 14.488], [3.167, 1.871, 7.583], [7.318, 8.254, 6.249], [9.802, 2.457, 22.908], [8.448, 9.461, 24.369], [3.197, 5.956, 24.379], [8.447, 5.956, 24.37], [9.815, 5.956, 22.902], [7.146, 4.204, 24.008], [9.815, 9.458, 22.9], [7.284, 9.401, 15.94], [2.077, 1.035, 18.294], [9.973, 0.889, 18.734], [1.9, 7.706, 24.009], [7.152, 7.707, 24.0], [6.976, 4.468, 19.087], [8.389, 0.721, 22.418], [5.998, 2.459, 24.437], [0.682, 2.501, 18.697], [0.404, 5.96, 18.831], [3.139, 4.199, 22.428], [9.824, 7.677, 18.731], [1.893, 0.709, 24.016], [1.546, 5.923, 20.568], [1.977, 9.486, 20.047], [4.39, 9.276, 20.706], [4.746, 5.484, 16.601], [5.751, 9.208, 19.246], [0.745, 2.457, 24.438], [5.668, 4.204, 22.624], [2.932, 4.308, 20.358], [8.498, 4.054, 20.303], [4.563, 5.957, 22.906], [0.419, 4.204, 22.625], [6.007, 5.962, 24.428], [9.908, 0.196, 15.975], [7.363, 2.223, 20.189], [3.151, 7.709, 22.424], [5.667, 0.711, 22.624], [4.551, 2.458, 22.915], [1.901, 2.466, 20.347], [3.058, 0.726, 20.081], [7.119, 6.824, 16.514], [6.008, 9.455, 24.43], [9.307, 5.972, 20.67], [5.678, 7.708, 22.612], [2.37, 7.437, 14.087], [7.146, 0.71, 24.007], [4.395, 2.439, 20.831], [4.562, 9.458, 22.908], [3.601, 3.914, 17.023], [3.189, 2.46, 24.397], [2.778, 7.563, 20.375], [8.39, 4.198, 22.42], [5.665, 2.597, 19.242], [0.756, 5.96, 24.432], [2.163, 9.282, 16.475], [3.196, 9.46, 24.38], [9.767, 2.5, 20.82], [0.419, 0.711, 22.625], [3.138, 0.72, 22.429], [6.6, 4.888, 17.155], [2.09, 7.253, 18.442], [1.894, 4.204, 24.015], [8.439, 2.459, 24.388], [5.649, 3.022, 17.225], [0.43, 7.708, 22.615], [9.541, 8.219, 15.376], [8.402, 7.709, 22.415], [8.781, 0.733, 20.296], [8.512, 7.856, 20.243], [7.534, 9.926, 19.452], [0.755, 9.454, 24.431], [4.106, 6.049, 20.77], [3.489, 2.303, 15.916], [6.667, 7.526, 19.734], [4.213, 8.274, 13.063], [9.864, 4.154, 18.874], [5.258, 8.624, 17.416], [10.588, 5.739, 16.802], [2.348, 5.004, 15.823], [5.499, 0.977, 15.767], [9.084, 2.425, 14.669], [7.444, 1.58, 15.741], [8.938, 6.191, 15.136], [1.854, 0.733, 15.308], [1.918, 4.309, 18.454], [0.732, 9.464, 18.086], [4.296, 4.05, 18.959], [1.2, 5.987, 12.671], [5.49, 9.79, 12.173], [3.689, 0.108, 13.763], [9.63, 9.461, 20.859], [3.078, 7.3, 16.147], [6.484, 6.506, 12.148]]}, "run_times": ["melt and quench of 2 cells with the learned potential PET-MAD, 64 runs (164 atoms): 2,233 to 5,214 s each on 4 vCPUs (AMD EPYC, Intel Xeon).", "r²SCAN relaxation in VASP, 128 runs (164 atoms): 1,324 to 6,794 s each on 16 vCPUs (AMD EPYC, Intel Xeon).", "HSE06 single point in VASP, 4 runs (164 atoms): 1,535 to 2,508 s each on 16 vCPUs (AMD EPYC)."]}